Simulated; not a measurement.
{"formula": "BaAuZn11", "space_group": "C2/m", "property": "orbital make-up of the electronic states", "method": {"name": "r²SCAN, with Löwdin's projections of the states", "program": "our DFT code", "known_error": "In our tests on 61 crystals, our DFT code and VASP agreed within 0.05 eV on a centre and 1 point on a share nine times in ten, but another choice of orbitals often changes a share by 10 to 60% of itself, and typically moves a centre by 0.1 eV, or by 0.3 for an early metal's d and 0.7 for a metal's p."}, "notes": ["Our DFT code projects the states on free atoms' orbitals, made orthogonal by Löwdin's method, and our own script averages over energy, so counts and shares are approximate.", "A shell's centre is the mean energy of the middle 80% of its filled states, over all its element's atoms, and its marks are the means around their 10% and 90% points. Its count includes its share of the bonds, so a formally empty shell has one too.", "In our tests against measurement (in arXiv:1505.05245 and arXiv:2007.11150), r²SCAN put the d states of Zn and Cd 1.6 to 3.2 eV too high.", "Energies are from the Fermi level, and states are counted down to −12 eV, or −17 for Ba 5p and Zn 3d. A shell may have gaps between its marks, so its centre is a mean and needn't be a level. Weight in a distant band can pull a mark far out, and the centre too.", "Densities of states are of both spins, and are converged to about 5%, except beside narrow peaks and in dips. Those at the Fermi level are averaged over about 0.1 eV, so beside a steep edge they take in its tail.", "The empty d shell of Ba is projected on for the shares, and not for the counts.", "The d shell of Ba is wide enough to take in part of the neighbours' states, so its weight at the Fermi level can be too high.", "These states are calculated without spin–orbit coupling, which would split Au 5d and Ba 5p."], "caution": "Some of these results are doubtful; see the notes after them.", "structure": {"cell": {"a": 5.142, "b": 13.23, "c": 6.965, "beta": 111.04}, "sites": [["Ba", "2a", 0, 0, 0], ["Au", "2d", 0, 0.5, 0.5], ["Zn", "2c", 0, 0, 0.5], ["Zn", "4e", 0.25, 0.25, 0], ["Zn", "8j", 0.1199, 0.3751, 0.2425], ["Zn", "8j", 0.1659, 0.1802, 0.3586]], "relaxed_in": "r²SCAN", "starting_structure": "a calculated one from the Alexandria database"}, "values": {"filled_shells": {"Ba 5p": {"electrons_per_atom": 6.0, "centre_eV": -13.18, "lower_mark_eV": -13.2, "upper_mark_eV": -12.4}, "Au 5d": {"electrons_per_atom": 9.8, "centre_eV": -5.2, "lower_mark_eV": -7.0, "upper_mark_eV": -4.1}, "Zn 3d": {"electrons_per_atom": 10.0, "centre_eV": -7.58, "lower_mark_eV": -8.2, "upper_mark_eV": -7.1}}, "states_at_the_fermi_level_per_eV_per_atom": 0.32, "mean_states_per_eV_per_atom_in_ranges_from_the_fermi_level": {"−1.5 to 0 eV": 0.36, "−0.3 to 0 eV": 0.39, "0 to 0.3 eV": 0.25, "0 to 1.5 eV": 0.24}, "shares_at_the_fermi_level_percent": {"Ba 5d": 23, "Au 5d": 2, "Zn 3d": 2, "the rest": 73}, "states_at_the_fermi_level_per_eV_per_atom_of_its_element": {"Ba 5d": 0.96, "Au 5d": 0.079, "Zn 3d": 0.007}}, "ground_state": {"method": "r²SCAN", "program": "our DFT code", "energy_above_hull_meV_per_atom": 113, "magnetic_order": "none"}, "notes_on_the_results": {"notes": ["Within 1.5 eV of the Fermi level the density of states, per eV and atom and averaged over about 0.1 eV, is highest (0.41) at −0.20 eV. Within 1.5 eV of the Fermi level it is lowest (0.22) at +0.25 eV.", "The rest of the states lies in shells that aren't named, such as most elements' outer s, or in no orbital, as between the atoms. At the Fermi level it is so large that the named shells are a poor description. Most metals' empty p shells aren't projected on, so their neighbours' counts and shares take in part of that weight."]}, "run_times": {"this_property": ["Our DFT code, r²SCAN single point with density of states, 2 runs (13 atoms, 384 k-points, 2,250-point k-mesh for the density of states): 2.6 to 3.1 min each on 16 vCPUs (Intel Xeon).", "Of these, the runs added for the analysis of the shells (methods run: r²SCAN) used 49 vCPU-minutes.", "Of these, the runs added for the analysis of the Fermi level (methods run: r²SCAN) used 41 vCPU-minutes.", "A calculation may also rest on runs that weren't added for it."]}}